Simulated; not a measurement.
{"material": "amorphous Si₉₀Y₁₀ oxide", "nominal_atomic_percent": {"O": 66.1, "Si": 30.51, "Y": 3.39}, "how_its_cells_were_made": "The learned potential PET-MAD-S 1.6 cooled 6 melts of about 100 atoms (starting temperature 3900 to 4500 K) at 85 to 99 K/ps, with its pressure corrected to DFT's, to 45% of their starting temperature, and then to 300 K in a few ps. VASP, in r²SCAN+rVV10 without spin, then relaxed each glass's atoms and volume at 0 K. Springs kept the hot anions from pairing. So fast a quench leaves more disorder than a real glass has, and the composition may really crystallise or unmix.", "cell": "Number 4 of 6. One cell's values scatter about the glass's.", "atoms_in_the_cell": {"O": 66, "Si": 30, "Y": 4}, "structure": {"method": "A learned potential's quench, last relaxed in r²SCAN+rVV10 by our DFT code.", "cubic_cell_side_angstrom": 11.53, "positions_angstrom": {"O": [[5.94, 2.38, 6.85], [3.82, 7.61, 11.04], [6.39, 4.5, 1.8], [6.98, 5.53, 4.99], [3.5, 1.44, 1.76], [5.96, 7.36, 9.28], [3.97, 8.11, 4.52], [0.09, 8.0, 10.32], [1.52, 6.37, 0.19], [2.94, 0.67, 10.24], [5.4, 6.84, 2.55], [9.91, 4.15, 4.71], [1.7, 4.31, 5.14], [7.57, 2.26, 11.06], [9.42, 9.24, 10.91], [1.08, 2.27, 2.45], [10.43, 5.88, 11.32], [7.74, 1.57, 8.56], [8.2, 4.48, 0.24], [11.42, 0.44, 7.61], [4.14, 1.4, 5.07], [8.25, 0.77, 4.2], [7.2, 11.24, 10.52], [2.81, 10.65, 5.68], [0.91, 2.12, 11.02], [6.14, 6.36, 0.01], [3.28, 6.26, 6.27], [9.43, 10.15, 5.26], [10.17, 5.25, 7.2], [7.88, 2.56, 2.24], [1.62, 10.02, 8.02], [5.6, 2.44, 0.87], [10.61, 3.54, 1.23], [4.81, 10.32, 9.85], [5.7, 7.43, 6.34], [10.07, 10.95, 2.81], [0.3, 6.0, 2.96], [6.15, 8.91, 11.49], [3.44, 5.65, 3.74], [3.81, 11.47, 7.85], [1.44, 0.03, 0.96], [0.51, 11.14, 10.12], [5.14, 11.26, 0.65], [10.21, 3.37, 10.43], [9.24, 6.16, 2.5], [10.72, 0.86, 5.02], [11.08, 2.85, 6.69], [7.95, 7.99, 5.04], [4.33, 3.98, 5.52], [7.94, 6.55, 7.24], [1.6, 1.43, 5.84], [6.38, 2.71, 4.34], [3.92, 5.42, 0.93], [2.98, 7.63, 2.03], [6.94, 4.11, 8.66], [10.16, 7.83, 6.4], [8.45, 3.25, 6.67], [5.38, 1.34, 9.63], [10.36, 8.15, 3.83], [11.08, 7.89, 1.36], [9.53, 7.25, 8.96], [2.21, 0.17, 3.56], [3.68, 8.75, 7.15], [5.98, 0.7, 2.78], [10.22, 0.95, 0.3], [10.6, 9.64, 8.54]], "Si": [[7.14, 1.61, 3.4], [0.05, 7.01, 0.06], [3.01, 6.76, 0.65], [3.93, 7.11, 3.25], [3.12, 5.01, 5.22], [4.13, 7.63, 6.09], [9.64, 11.43, 4.26], [0.05, 1.37, 6.29], [5.16, 2.61, 5.46], [7.0, 1.24, 9.96], [0.27, 10.71, 8.53], [5.47, 5.73, 1.37], [2.72, 0.59, 5.03], [10.21, 8.59, 9.71], [5.42, 7.66, 10.74], [9.81, 4.43, 0.09], [9.47, 8.56, 5.1], [10.9, 2.34, 0.01], [5.9, 10.42, 11.05], [3.01, 10.2, 7.2], [7.25, 2.87, 7.69], [9.56, 6.73, 7.39], [2.01, 1.03, 2.21], [7.11, 3.16, 0.84], [9.9, 3.88, 6.32], [5.03, 1.09, 1.5], [7.09, 6.86, 5.84], [1.5, 0.62, 10.94], [10.6, 6.99, 2.72], [4.23, 0.24, 9.37]], "Y": [[8.08, 4.69, 3.46], [0.35, 3.98, 3.54], [7.44, 5.89, 9.55], [10.56, 10.47, 0.84]]}}, "density": {"method": "The volume that VASP's r²SCAN+rVV10 gave after the learned potential's quench.", "known_error": "It was 4% from the measured density (root mean square) in 45 oxide glasses and dense films.", "caution": "Some of these results are doubtful; see the notes after them.", "g_per_cm3": 2.44, "notes_on_the_results": {"caution": ["In this cell, 7.6% of the volume lies over 2.2 Å from any atom, where another cell of this glass has 2%. Such holes can put the density, the conductivity and the dielectric constants far under a dense film's."]}}, "thermal_conductivity": {"method": "Calculated by the harmonic theory of Allen and Feldman, in r²SCAN+rVV10 without spin, by our plane-wave PAW DFT code. That relaxed the cell's atoms again at its volume, to 0.003 eV/Å, and found its force constants by perturbation theory, at 500 eV and Γ. They were interpolated to 4×4×4 wavevectors, with the long-ranged forces of the Born charges. A mode's diffusivity sums its couplings to the others by the heat flux, and we gave that sum's delta function a Gaussian's standard deviation of 1.5 meV, which is four spacings of the lower half of the modes. The modes have Bose–Einstein statistics, and the structure is frozen at every temperature. Anharmonicity, the long free paths of sound waves, any electrons' heat and a film's interfaces are left out.", "known_error": "It usually reads low, and it failed its check on films. For about 55 bulk oxide glasses at room temperature, it gave a median 0.8 of the measured value, and 0.65 to 1.1 for eight in ten. About a quarter of those were measured as diffusivities, which we multiplied by our own heat capacities. For 19 oxide and nitride films the median was 0.8 too, but that range was 0.5 to 1.6, and it predicted the changes between one laboratory's films no better than assuming none. In–Zn and In–Ga–Zn oxides read 0.45 to 0.75, and no oxide of Hf or Zr could be checked. Other temperatures are nearly unchecked, and the cold values can be much lower still, as Si₃N₄'s was at 100 K.", "at_300_k_w_per_m_k": 0.715, "along_x_y_and_z_at_300_k_w_per_m_k": [0.69, 0.72, 0.735], "by_temperature_w_per_m_k": {"100 K": 0.363, "150 K": 0.496, "200 K": 0.592, "250 K": 0.662, "300 K": 0.715, "400 K": 0.79, "500 K": 0.838, "600 K": 0.87}}, "dielectric_response": {"method": "Perturbation theory in r²SCAN+rVV10 by our DFT code, on a shifted 2×2×2 mesh, with the ions' part from the harmonic modes at Γ. One soft mode can dominate that part in a cell.", "known_error": "These weren't themselves checked against measurements. In 356 oxide cells both constants were a median 2% above those of a method in VASP, whose static constant erred by about 25% against measured oxides. That one was 1.6 to 1.8 times too high for five of nine films with much La or Zr, and only 0.4 to 0.6 of the four highest measured constants, those of Nb₂O₅, SrTa₂O₆, LaLuO₃ and a bismuth borate.", "electronic_dielectric_constant": 2.25, "static_dielectric_constant": 4.76, "mean_born_charges_e": {"O": -1.65, "Si": 3.18, "Y": 3.41}}, "run_times": ["r²SCAN+rVV10 relaxation, perturbation theory with a field and Allen–Feldman sums in our DFT code (100 atoms): 520 s on 16 vCPUs (Intel Xeon)."]}